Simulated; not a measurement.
{"formula": "CsBa2NpI8", "space_group": "P2/m", "property": "orbital make-up of the electronic states", "method": {"name": "r²SCAN+U (U = 1 eV on Np), with Löwdin's projections of the states", "program": "dft", "known_error": "We haven't tested it with a U on an f shell, and without a U another choice of orbitals often changes a share by 10 to 60% of itself, and typically moves a centre by 0.1 eV, or by 0.3 for an early metal's d and 0.7 for a metal's p."}, "notes": ["The DFT code projects the states on free atoms' orbitals, made orthogonal by Löwdin's method, and our own script averages over energy, so counts and shares are approximate.", "A shell's centre is the mean energy of the middle 80% of its filled states, over all its element's atoms, and its marks are the means around their 10% and 90% points. Its count includes its share of the bonds, so a formally empty shell has one too.", "Energies are from the valence-band top, and states are counted down to −12 eV, or −17 for Cs 5p, Ba 5p, Np 6d and I 5p. A shell may have gaps between its marks, so its centre is a mean and needn't be a level. Weight in a distant band can pull a mark far out, and the centre too.", "The U lowers the filled states of the shell that it acts on and raises the empty ones, so these figures depend on its size.", "In reality the 5f states of Np are much changed by spin–orbit coupling and by correlation, which are left out, so their figures are only a rough guide.", "The shares of the highest filled and the lowest empty state are means over any states that are degenerate with them. Those within 0.3 eV can differ, since a flatter band nearby can outweigh that state.", "The rest of the states lies in shells that aren't named, such as most elements' outer s, or in no orbital, as between the atoms. Most metals' empty p shells aren't projected on, so their neighbours' counts and shares take in part of that weight.", "The empty d shell of Ba is projected on for the shares, and not for the counts.", "The empty d shell of Cs isn't projected on, so the other atoms' shares take in part of that weight.", "The d shells of Ba and Np are wide enough to take in part of the neighbours' states, so their weight in the filled states can be too high.", "These states are calculated without spin–orbit coupling, which would split Ba 5p, Cs 5p and I 5p.", "The remaining notes are on the crystal's structure and ground state.", "The ground state's moments on neptunium are the spins alone, without the orbital moments that spin–orbit coupling brings. The real moments on neptunium, and their order, may be quite different, or they may vanish.", "With spin–orbit coupling a gap in r²SCAN+U is usually too narrow, so it needn't be nearer the real one than the gap without.", "r²SCAN+U can choose the wrong magnetic order, or give one to a crystal that really has none."], "caution": "The crystal's structure or ground state is in some doubt; see the notes after the results.", "structure": {"cell": {"a": 7.797, "b": 10.639, "c": 7.855, "beta": 90.3}, "sites": [["Cs", "1a", 0, 0, 0], ["Ba", "2l", 0.5, 0.2516, 0.5], ["Np", "1b", 0, 0.5, 0], ["I", "2m", 0.2519, 0, 0.3993], ["I", "2n", 0.238, 0.5, 0.3338], ["I", "4o", 0.2444, 0.2937, 0.8567]], "relaxed_in": "r²SCAN+U (U = 1 eV on Np)", "starting_structure": "a calculated one from the Alexandria database"}, "values": {"filled_shells": {"Cs 5p": {"electrons_per_atom": 6.0, "centre_eV": -7.39, "lower_mark_eV": -7.4, "upper_mark_eV": -7.3}, "Ba 5p": {"electrons_per_atom": 6.0, "centre_eV": -12.76, "lower_mark_eV": -12.9, "upper_mark_eV": -11.9}, "Np 6d": {"electrons_per_atom": 1.8, "centre_eV": null, "lower_mark_eV": null, "upper_mark_eV": -1.4}, "Np 5f": {"electrons_per_atom": 4.2, "centre_eV": -0.51, "lower_mark_eV": -1.5, "upper_mark_eV": -0.1}, "I 5p": {"electrons_per_atom": 5.6, "centre_eV": -1.36, "lower_mark_eV": -2.2, "upper_mark_eV": -0.6}}, "shares_within_0.3_eV_of_the_valence_band_top_percent": {"Np 5f": 56, "I 5p": 41, "Ba 5d": 1, "the rest": 1}, "shares_within_0.3_eV_of_the_conduction_band_bottom_percent": {"Np 5f": 95, "I 5p": 2, "Ba 5d": 1, "the rest": 1}, "shares_of_the_highest_filled_state_percent": {"Np 5f": 56, "I 5p": 43, "the rest": 1}, "shares_of_the_lowest_empty_state_percent": {"Np 5f": 97, "Ba 5d": 2, "I 5p": 1, "the rest": 1}, "other_spins_edge_below_the_valence_band_top_eV": 0.22, "other_spins_edge_above_the_conduction_band_bottom_eV": 0.81, "top_and_bottom_have_opposite_spins": false}, "ground_state": {"method": "r²SCAN+U", "program": "dft", "energy_above_hull_meV_per_atom": 73, "magnetic_order": "ferromagnetic", "kind_of_order_is_decided_in_this_method": false}, "notes_on_the_results": {"notes": ["Part of Np 6d lies far down, among the s bands, which pull its lower mark down to −11.5 eV, and can pull its centre too, which comes out at −3.04 eV, so neither is given as a value.", "The highest energy at which Cs 5p holds most of the states is −7.33 eV, and the next band begins 4.30 eV above that. The highest energy at which Ba 5p holds most of the states is −12.63 eV, and the next band begins 0.75 eV above that.", "The remaining notes are on the crystal's structure and ground state.", "The magnetic order is undecided, since the lowest states are too close to rank with confidence. The spins lie 7.8 Å or more apart and hardly couple, so they would be paramagnetic at all but the lowest temperatures.", "The electrons with a U may settle in several states, and this is the lowest that a search found in this cell."]}, "run_times": {"this_property": ["r²SCAN+U single point with density of states, 2 runs (12 atoms, 48 k-points, 294-point k-mesh for the density of states, spin-polarised): 2.2 to 2.4 min each on 16 vCPUs (AMD EPYC).", "Of these, the runs added for the analysis of the shells (methods run: r²SCAN+U) used 36 vCPU-minutes.", "Of these, the runs added for the analysis of the band edges (methods run: r²SCAN+U) used 38 vCPU-minutes.", "A calculation may also rest on runs that weren't added for it."]}}